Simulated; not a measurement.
{"formula": "Hf2Ti3Sb2", "space_group": "C2/m", "property": "Bader charges", "method": {"name": "r²SCAN, with Bader's analysis of the density", "program": "our DFT code", "known_error": "In our tests on over 100 crystals, our DFT code's and VASP's mean charges of an element differed by 0.01 e in the median, and by about 0.3 e at most, in perchlorates, where our DFT code's match a calculation with all the electrons."}, "notes": ["Sites are numbered by element in the order of the structure's list, and are given only where an element's atoms differ by 0.05 e or more.", "A Bader charge is not an oxidation state: in a salt it's usually smaller, and in an alloy it also counts how the atoms share the space.", "Our own script averages the atoms' charges, and gives any maximum of the density on a bond between two like atoms of a non-metal or metalloid to those atoms.", "Electrons between the atoms, as in an electride, count as an atom's unless the density has a maximum there.", "The values leave out spin–orbit coupling.", "The remaining notes are on the crystal's structure and ground state.", "r²SCAN can give a metal moments that are too large, or that the real one lacks, and can choose the wrong order."], "structure": {"cell": {"a": 10.564, "b": 3.857, "c": 7.344, "beta": 108.27}, "sites": [["Hf", "4i", 0.4022, 0, 0.2573], ["Ti", "2a", 0, 0, 0], ["Ti", "4i", 0.1241, 0, 0.4413], ["Sb", "4i", 0.3209, 0, 0.807]], "relaxed_in": "r²SCAN", "starting_structure": "a calculated one from the Alexandria database"}, "values": {"mean_charges_e": {"Hf": 0.65, "Ti": 0.71, "Sb": -1.71}, "charges_of_unlike_sites_e": {"Ti1": 0.83, "Ti2": 0.65}, "mean_basin_volumes_Å3": {"Hf": 19.9, "Ti": 14.2, "Sb": 29.9}}, "ground_state": {"method": "r²SCAN", "program": "our DFT code", "energy_above_hull_meV_per_atom": 68, "magnetic_order": "antiferromagnetic"}, "run_times": {"this_property": ["Our DFT code, r²SCAN single point with Bader charges (14 atoms, 336 k-points, spin-polarised): 2.2 min on 16 vCPUs (AMD EPYC)."]}}